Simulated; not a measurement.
{"formula": "La5Ga3", "space_group": "P4/ncc", "property": "orbital make-up of the electronic states", "method": {"name": "r²SCAN, with Löwdin's projections of the states", "program": "our DFT code", "known_error": "In our tests on 61 crystals, our DFT code and VASP agreed within 0.05 eV on a centre and 1 point on a share nine times in ten, but another choice of orbitals often changes a share by 10 to 60% of itself, and typically moves a centre by 0.1 eV, or by 0.3 for an early metal's d and 0.7 for a metal's p."}, "notes": ["Our DFT code projects the states on free atoms' orbitals, made orthogonal by Löwdin's method, and our own script averages over energy, so counts and shares are approximate.", "A shell's centre is the mean energy of the middle 80% of its filled states, over all its element's atoms, and its marks are the means around their 10% and 90% points. Its count includes its share of the bonds, so a formally empty shell has one too.", "Energies are from the Fermi level, and states are counted down to −12 eV, or −17 for La 5d, Ga 4s and Ga 4p. A shell may have gaps between its marks, so its centre is a mean and needn't be a level. Weight in a distant band can pull a mark far out, and the centre too.", "Densities of states are of both spins, and are converged to about 5%, except beside narrow peaks and in dips. Those at the Fermi level are averaged over about 0.1 eV, so beside a steep edge they take in its tail.", "The rest of the states lies in shells that aren't named, such as most elements' outer s, or in no orbital, as between the atoms. Most metals' empty p shells aren't projected on, so their neighbours' counts and shares take in part of that weight.", "The d shell of La is wide enough to take in part of the neighbours' states, so its weight in the filled states and at the Fermi level can be too high.", "The f shell of La is empty in the free atom, so its count is mixed in from other states, and its weight in the filled states and at the Fermi level depends much on the projection."], "caution": "The crystal's structure or ground state is in some doubt; see the notes after the results.", "values": {"filled_shells": {"La 5d": {"electrons_per_atom": 2.1, "centre_eV": -1.32, "lower_mark_eV": -4.7, "upper_mark_eV": -0.3}, "La 4f": {"electrons_per_atom": 0.1, "centre_eV": -0.81, "lower_mark_eV": -3.0, "upper_mark_eV": -0.2}, "Ga 4s": {"electrons_per_atom": 1.2, "centre_eV": -5.77, "lower_mark_eV": -6.8, "upper_mark_eV": -4.3}, "Ga 4p": {"electrons_per_atom": 2.2, "centre_eV": -1.24, "lower_mark_eV": -3.0, "upper_mark_eV": -0.4}}, "states_at_the_fermi_level_per_eV_per_atom": 0.77, "mean_states_per_eV_per_atom_in_ranges_from_the_fermi_level": {"−1.5 to 0 eV": 1.07, "−0.3 to 0 eV": 0.81, "0 to 0.3 eV": 0.82, "0 to 1.5 eV": 1.14}, "shares_at_the_fermi_level_percent": {"La 5d": 67, "Ga 4p": 19, "La 4f": 7, "Ga 4s": 1, "the rest": 6}, "states_at_the_fermi_level_per_eV_per_atom_of_its_element": {"La 5d": 0.83, "La 4f": 0.082, "Ga 4s": 0.023, "Ga 4p": 0.39}}, "structure": {"origin_choice": 2, "cell": {"a": 8.071, "c": 14.77}, "sites": [["La", "4c", 0.25, 0.25, 0.2132], ["La", "16g", 0.0631, 0.5884, 0.103], ["Ga", "4c", 0.25, 0.25, 0.0028], ["Ga", "8f", 0.1338, 0.8662, 0.25]], "relaxed_in": "r²SCAN", "starting_structure": "a measured one from the Crystallography Open Database"}, "ground_state": {"method": "r²SCAN", "program": "our DFT code", "energy_above_hull_meV_per_atom": 0, "magnetic_order": "ferromagnetic", "kind_of_order_is_decided_in_this_method": false}, "notes_on_the_results": {"notes": ["Within 1.5 eV of the Fermi level the density of states, per eV and atom and averaged over about 0.1 eV, is highest (1.49) at +1.00 eV. Within 1.5 eV of the Fermi level it is lowest (0.73) at +0.10 eV.", "The remaining notes are on the crystal's structure and ground state.", "Learned potentials relaxed some other structures of this formula and put them higher, and DFT didn't calculate them, so one may still be lower.", "The magnetic order is undecided, since a rougher run with opposed spins, which are slight within the atomic spheres, ended near or below parallel spins and wasn't followed up. DFT often gives a metal weak moments that the real one lacks, so this one's may not be real."]}, "run_times": {"this_property": ["Our DFT code, r²SCAN single point with density of states, 2 runs (32 atoms, 75 k-points, 320-point k-mesh for the density of states, spin-polarised): 5.4 to 7.2 min each on 16 vCPUs (AMD EPYC)."]}}